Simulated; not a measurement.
{"material": "amorphous Al₁O₀.₃₃N₀.₇₈ on monolayer MoS₂", "family": "amorphous insulators on monolayer channels", "design": {"channel": "MoS2", "host": "Al", "guest": null, "share": 0.3, "nitrogen": 0.7}, "what": "one periodic stack of amorphous Al₁O₀.₃₃N₀.₇₈ and monolayer MoS₂, with two interfaces", "formula": "Al72Mo12H8N58O25S24", "method": "A stack is periodic, with one perfect trigonal prismatic sheet of 12 formula units between the two faces of a film of the insulator. The film was melted and quenched alone by the learned potential PET-MAD, with every mass set to 25 u, and four hydrogens on each face, which extra anions balance (two H₂O in an oxide). Restraints kept it within 21 Å, the anions apart, and each hydrogen on an anion near its face. That potential, with D3's dispersion, laid the sheet on the film and set the stack's height. Then r²SCAN+rVV10 relaxed its atoms for up to about eight steps at Γ, and r²SCAN at one other k-point lined up the sheet and the film's middle by the potentials at their atoms. The insulator's edges are medians over 6 cells of the glass alone, which PET-MAD quenched and r²SCAN relaxed. They are from PBE0 with 1/ε∞ of exact exchange, in one snapshot of PET-MAD's zero-point and 300 K vibrations. The sheet is cut from the 2H crystal, as r²SCAN+rVV10 relaxes that. Its edges are the free sheet's in HSE06, each moved as spin–orbit coupling moves r²SCAN's. The code is our DFT code, but for the crystal, the spin–orbit shifts and the glass's ε∞, which are VASP's.", "check_against_measurements": {"summary": "This method failed its check, against 20 barriers for holes by photoemission on MoS₂ and WS₂ of one or more layers. A change of insulator was 1.31 eV off (root mean square), where 0.5 was allowed and predicting no change gives 1.28. The values were 1.0 eV off, and the worst, one each of TiO₂ and ZnO, 2.5 eV. Three changes of channel on silica were 0.95 eV off, against 0.57. Six conduction edges by internal photoemission were from 0.4 eV too low to 1.4 eV too high. These figures are from before hydrogen was tethered to the anions in the melt. The channel's gap, which the barrier for electrons subtracts, is unchecked, as are the density, the permittivity and the bonds.", "properties": {}}, "caveats": ["The barriers rest on the dipoles of the film's faces, which the potential and the assumed amount of hydrogen set, and the standard errors leave that out. The potential feels no long-range field, and nothing keeps a film unpolarised. So a stack's barriers are for the film's middle, between faces whose own can differ by 2 eV. An insulator that is grown on a sheet may meet it quite differently, and its screening of the sheet's gap isn't included.", "A stack has a gap if r²SCAN gives it over 0.3 eV at its one k-point. The others are averaged in, and the mean is unsound if they are the majority.", "By our own rule, a cell is partly crystallised if its cations' strongest Bragg peak is over half a perfect crystal's. Glassy ones have 0.15 to 0.4 of it, and some lie between.", "The hybrid's gaps of these glasses can miss those of real films by about 2 eV either way. Silica's is 9.9 eV against a measured 8.9 (Afanas'ev and Stesmans, 2000).", "The quick quench leaves defects in some films, such as molecules of water, or silicon with under four anions."], "this_stack": {"electron_barrier_ev": 1.781, "hole_barrier_ev": 0.498, "r2scan_gap_at_one_k_point_ev": 0.847}, "mean_of_all_stacks": {"electron_barrier_ev": 1.55, "hole_barrier_ev": 0.725, "percent_with_a_gap": 93.75}, "partly_crystallised": false, "strongest_bragg_peak_of_the_cations": 0.198, "closest_pair_across_without_hydrogen": {"atoms": "S–Al", "angstrom": 2.7}, "hydrogens_on_no_anion": 0, "oxygens_with_two_or_more_hydrogens": 0, "quench_ps": 13.8, "structure_from_learned_potential": {"lattice_angstrom": [[11.0, 0.0, 0.0], [-5.5, 9.526, 0.0], [0.0, 0.0, 26.166]], "sites_fractional": [["Mo", 0.1535, 0.6717, 0.0664], ["S", 0.8205, 0.3406, 0.0065], ["S", 0.8156, 0.3376, 0.1252], ["Mo", 0.3198, 0.0053, 0.0647], ["S", 0.987, 0.6723, 0.007], ["S", 0.9869, 0.673, 0.1257], ["Mo", 0.1498, 0.1684, 0.0644], ["S", 0.8213, 0.839, 0.0058], ["S", 0.8217, 0.8441, 0.1253], ["Mo", 0.3199, 0.5057, 0.0649], ["S", 0.9858, 0.1741, 0.0053], ["S", 0.9842, 0.1696, 0.1238], ["Mo", 0.4868, 0.8391, 0.0637], ["S", 0.1518, 0.5059, 0.0069], ["S", 0.1565, 0.5054, 0.1262], ["Mo", 0.4864, 0.338, 0.0644], ["S", 0.1521, 0.0031, 0.0053], ["S", 0.1553, 0.0065, 0.1247], ["Mo", 0.6541, 0.6739, 0.0654], ["S", 0.316, 0.336, 0.0065], ["S", 0.3156, 0.3339, 0.1222], ["Mo", 0.8194, 0.0062, 0.0644], ["S", 0.4876, 0.6712, 0.005], ["S", 0.4873, 0.6757, 0.1233], ["Mo", 0.6519, 0.1718, 0.0648], ["S", 0.3172, 0.8366, 0.0055], ["S", 0.3225, 0.8405, 0.1243], ["Mo", 0.8199, 0.5063, 0.0661], ["S", 0.4863, 0.1716, 0.005], ["S", 0.4857, 0.1719, 0.124], ["Mo", 0.9876, 0.8399, 0.0661], ["S", 0.6561, 0.5075, 0.0063], ["S", 0.6517, 0.5064, 0.1242], ["Mo", 0.9863, 0.3393, 0.0664], ["S", 0.6536, 0.0064, 0.0046], ["S", 0.6521, 0.0053, 0.1237], ["Al", 0.4715, 0.1924, 0.5354], ["Al", 0.5227, 0.1258, 0.398], ["Al", 0.3423, 0.1435, 0.7367], ["N", 0.1863, 0.9395, 0.6303], ["N", 0.2145, 0.5551, 0.2739], ["Al", 0.5508, 0.4317, 0.4808], ["O", 0.6456, 0.9964, 0.3356], ["N", 0.729, 0.6303, 0.7203], ["Al", 0.4675, 0.9458, 0.4991], ["N", 0.1872, 0.5532, 0.7795], ["O", 0.3783, 0.0028, 0.7124], ["Al", 0.5892, 0.8636, 0.5836], ["O", 0.7418, 0.7421, 0.2453], ["O", 0.7224, 0.9151, 0.8266], ["N", 0.4834, 0.9293, 0.6166], ["O", 0.6083, 0.7275, 0.6145], ["Al", 0.7013, 0.0713, 0.8396], ["Al", 0.6496, 0.3249, 0.7642], ["Al", 0.0879, 0.6367, 0.5124], ["N", 0.779, 0.0075, 0.5834], ["N", 0.856, 0.491, 0.7594], ["N", 0.9296, 0.4545, 0.2535], ["Al", 0.5874, 0.5876, 0.2561], ["O", 0.232, 0.7158, 0.6843], ["N", 0.481, 0.4143, 0.9058], ["N", 0.1067, 0.0133, 0.4572], ["Al", 0.5637, 0.5812, 0.5724], ["N", 0.3309, 0.7446, 0.3691], ["Al", 0.6689, 0.131, 0.6014], ["N", 0.6489, 0.6217, 0.5085], ["Al", 0.7827, 0.1382, 0.7343], ["Al", 0.206, 0.8646, 0.693], ["N", 0.5588, 0.0045, 0.4342], ["O", 0.8122, 0.7193, 0.8372], ["Al", 0.9788, 0.922, 0.7217], ["O", 0.5398, 0.2106, 0.5993], ["O", 0.6289, 0.092, 0.5264], ["O", 0.1535, 0.2722, 0.4327], ["Al", 0.174, 0.0861, 0.8261], ["Al", 0.3425, 0.6124, 0.3224], ["Al", 0.9401, 0.6722, 0.3857], ["O", 0.1518, 0.3975, 0.8858], ["Al", 0.6282, 0.7709, 0.4785], ["Al", 0.9122, 0.011, 0.5385], ["Al", 0.0037, 0.4575, 0.768], ["N", 0.6547, 0.5078, 0.6143], ["N", 0.6189, 0.2039, 0.2471], ["Al", 0.5263, 0.8637, 0.3875], ["Al", 0.8817, 0.3492, 0.3927], ["O", 0.8728, 0.0262, 0.7295], ["Al", 0.2575, 0.4719, 0.224], ["N", 0.104, 0.8458, 0.3556], ["O", 0.884, 0.7478, 0.4384], ["Al", 0.5748, 0.0744, 0.2935], ["N", 0.2098, 0.706, 0.5688], ["Al", 0.3187, 0.6321, 0.5346], ["N", 0.5204, 0.4338, 0.4143], ["Al", 0.5146, 0.954, 0.6876], ["Al", 0.2627, 0.1961, 0.4523], ["N", 0.4332, 0.5106, 0.2158], ["O", 0.6273, 0.3235, 0.4987], ["Al", 0.0341, 0.2118, 0.8683], ["Al", 0.173, 0.6383, 0.4209], ["N", 0.3684, 0.5154, 0.5693], ["N", 0.107, 0.2913, 0.237], ["O", 0.3271, 0.1874, 0.2377], ["N", 0.6553, 0.1533, 0.7808], ["O", 0.0403, 0.7934, 0.7255], ["N", 0.3536, 0.1196, 0.411], ["O", 0.022, 0.0407, 0.8778], ["Al", 0.1684, 0.1268, 0.6467], ["N", 0.8728, 0.9274, 0.359], ["Al", 0.1451, 0.9189, 0.5102], ["Al", 0.7713, 0.5986, 0.7886], ["N", 0.1597, 0.1041, 0.7157], ["N", 0.4713, 0.8421, 0.7503], ["Al", 0.845, 0.6885, 0.5052], ["Al", 0.8032, 0.3546, 0.5113], ["Al", 0.8977, 0.6216, 0.705], ["N", 0.4129, 0.0312, 0.327], ["O", 0.7688, 0.6067, 0.3535], ["O", 0.6869, 0.2923, 0.3802], ["N", 0.9669, 0.287, 0.7423], ["Al", 0.0488, 0.1621, 0.7574], ["N", 0.8032, 0.9564, 0.4765], ["Al", 0.4481, 0.9993, 0.7915], ["O", 0.6423, 0.4544, 0.2414], ["Al", 0.3439, 0.1617, 0.3422], ["N", 0.5303, 0.6288, 0.3193], ["Al", 0.0403, 0.9618, 0.3263], ["Al", 0.1404, 0.2893, 0.3661], ["Al", 0.9869, 0.2806, 0.5895], ["Al", 0.6305, 0.4225, 0.366], ["N", 0.7049, 0.086, 0.672], ["N", 0.445, 0.6034, 0.8274], ["N", 0.1727, 0.5358, 0.4817], ["Al", 0.4998, 0.2773, 0.2544], ["Al", 0.1914, 0.9351, 0.419], ["N", 0.9617, 0.2664, 0.3443], ["Al", 0.4662, 0.5469, 0.3872], ["N", 0.3999, 0.5374, 0.7024], ["Al", 0.0693, 0.3338, 0.4778], ["Al", 0.5292, 0.4855, 0.7328], ["O", 0.2845, 0.4686, 0.3677], ["N", 0.596, 0.4447, 0.7982], ["O", 0.4942, 0.3178, 0.3208], ["Al", 0.529, 0.7954, 0.8135], ["Al", 0.2704, 0.851, 0.3358], ["Al", 0.7051, 0.7395, 0.3544], ["Al", 0.8207, 0.4904, 0.5946], ["Al", 0.7356, 0.0856, 0.4728], ["N", 0.8864, 0.8635, 0.6564], ["Al", 0.2523, 0.4654, 0.8221], ["N", 0.342, 0.9995, 0.5281], ["Al", 0.1691, 0.1676, 0.2572], ["Al", 0.7155, 0.69, 0.6562], ["Al", 0.5075, 0.3241, 0.6391], ["N", 0.5836, 0.7382, 0.4099], ["Al", 0.8401, 0.0161, 0.6516], ["N", 0.1626, 0.7847, 0.4614], ["Al", 0.3143, 0.9024, 0.5909], ["N", 0.9926, 0.5406, 0.3924], ["Al", 0.0374, 0.3919, 0.2826], ["N", 0.5081, 0.3051, 0.7111], ["N", 0.8929, 0.5533, 0.5241], ["Al", 0.1269, 0.6157, 0.6299], ["N", 0.3761, 0.2857, 0.5089], ["N", 0.1635, 0.2553, 0.8134], ["Al", 0.9971, 0.8196, 0.6142], ["N", 0.4941, 0.793, 0.5182], ["O", 0.8655, 0.1842, 0.8646], ["O", 0.8295, 0.043, 0.2607], ["N", 0.1744, 0.1582, 0.3308], ["Al", 0.8745, 0.8987, 0.8393], ["N", 0.5074, 0.9389, 0.85], ["Al", 0.3288, 0.6556, 0.7318], ["Al", 0.8366, 0.0676, 0.3267], ["N", 0.036, 0.9696, 0.2527], ["Al", 0.5287, 0.5067, 0.8477], ["N", 0.8315, 0.3172, 0.5816], ["Al", 0.3177, 0.4652, 0.6395], ["O", 0.0053, 0.9691, 0.7902], ["Al", 0.272, 0.3196, 0.5556], ["N", 0.9574, 0.6249, 0.6377], ["Al", 0.8525, 0.9126, 0.2359], ["N", 0.1287, 0.4495, 0.6329], ["N", 0.3267, 0.0748, 0.8031], ["Al", 0.0527, 0.3203, 0.6817], ["N", 0.9704, 0.8557, 0.5453], ["N", 0.3203, 0.2892, 0.6224], ["N", 0.0713, 0.2339, 0.5363], ["N", 0.0173, 0.1717, 0.6416], ["Al", 0.9209, 0.9303, 0.4321], ["Al", 0.7547, 0.3806, 0.2365], ["N", 0.8735, 0.2759, 0.4607], ["H", 0.0304, 0.2399, 0.2104], ["H", 0.447, 0.4544, 0.1883], ["H", 0.0769, 0.9166, 0.2343], ["H", 0.9963, 0.5578, 0.2468], ["H", 0.4949, 0.3335, 0.9155], ["H", 0.4581, 0.9191, 0.8842], ["H", 0.1404, 0.4509, 0.9126], ["H", 0.4274, 0.4327, 0.9327]]}, "structure_after_r2scan": {"lattice_angstrom": [[11.0, 0.0, 0.0], [-5.5, 9.526, 0.0], [0.0, 0.0, 26.166]], "sites_fractional": [["Mo", 0.142, 0.7464, 0.0719], ["S", 0.8088, 0.4148, 0.0122], ["S", 0.8058, 0.4119, 0.132], ["Mo", 0.3089, 0.0807, 0.0703], ["S", 0.9751, 0.7456, 0.0118], ["S", 0.9755, 0.7476, 0.1315], ["Mo", 0.1394, 0.2447, 0.0678], ["S", 0.8083, 0.9126, 0.0118], ["S", 0.8119, 0.917, 0.1316], ["Mo", 0.3089, 0.5805, 0.0701], ["S", 0.9716, 0.2474, 0.0101], ["S", 0.9761, 0.2452, 0.1299], ["Mo", 0.475, 0.9135, 0.0706], ["S", 0.1401, 0.5798, 0.0118], ["S", 0.1445, 0.5786, 0.1319], ["Mo", 0.4764, 0.4144, 0.0695], ["S", 0.1413, 0.0771, 0.0096], ["S", 0.1432, 0.083, 0.129], ["Mo", 0.6418, 0.7467, 0.0723], ["S", 0.3092, 0.4149, 0.0094], ["S", 0.3036, 0.4085, 0.1266], ["Mo", 0.8079, 0.0808, 0.0706], ["S", 0.4772, 0.7477, 0.0111], ["S", 0.4736, 0.7463, 0.1307], ["Mo", 0.6415, 0.2458, 0.0709], ["S", 0.3071, 0.9117, 0.0113], ["S", 0.3092, 0.9153, 0.131], ["Mo", 0.8073, 0.581, 0.0719], ["S", 0.4767, 0.2467, 0.0105], ["S", 0.4758, 0.2476, 0.1295], ["Mo", 0.9764, 0.9135, 0.0708], ["S", 0.6446, 0.5838, 0.0112], ["S", 0.6382, 0.5786, 0.1309], ["Mo", 0.9751, 0.4131, 0.0719], ["S", 0.6411, 0.0798, 0.0107], ["S", 0.6411, 0.0789, 0.1305], ["Al", 0.464, 0.1678, 0.535], ["Al", 0.5568, 0.1585, 0.424], ["Al", 0.3457, 0.12, 0.736], ["N", 0.1918, 0.9195, 0.6289], ["N", 0.2215, 0.6113, 0.2808], ["Al", 0.5482, 0.4126, 0.4774], ["O", 0.6394, 0.9896, 0.3335], ["N", 0.7327, 0.6089, 0.7191], ["Al", 0.4815, 0.9309, 0.5004], ["N", 0.1923, 0.5296, 0.7803], ["O", 0.3834, 0.9804, 0.7111], ["Al", 0.5959, 0.8426, 0.5832], ["O", 0.7416, 0.745, 0.2368], ["O", 0.7196, 0.893, 0.825], ["N", 0.4887, 0.9104, 0.6149], ["O", 0.6124, 0.705, 0.6134], ["Al", 0.6999, 0.05, 0.8382], ["Al", 0.6486, 0.3004, 0.7637], ["Al", 0.0881, 0.6123, 0.5103], ["N", 0.7864, 0.9839, 0.5819], ["N", 0.8612, 0.4726, 0.7593], ["N", 0.9289, 0.4548, 0.2558], ["Al", 0.5895, 0.5912, 0.2522], ["O", 0.2354, 0.6916, 0.6823], ["N", 0.5201, 0.4183, 0.9085], ["N", 0.1163, 0.9904, 0.4509], ["Al", 0.5669, 0.5594, 0.5711], ["N", 0.3385, 0.7421, 0.3721], ["Al", 0.6719, 0.1087, 0.601], ["N", 0.6512, 0.5987, 0.5063], ["Al", 0.7869, 0.1148, 0.7344], ["Al", 0.212, 0.8422, 0.6911], ["N", 0.5755, 0.0014, 0.4368], ["O", 0.769, 0.6739, 0.8399], ["Al", 0.9817, 0.8976, 0.7229], ["O", 0.5451, 0.1946, 0.596], ["O", 0.6435, 0.0763, 0.5279], ["O", 0.1648, 0.2582, 0.4306], ["Al", 0.1624, 0.0465, 0.8203], ["Al", 0.3587, 0.6207, 0.3246], ["Al", 0.9446, 0.6537, 0.3802], ["O", 0.1549, 0.3662, 0.8844], ["Al", 0.6329, 0.752, 0.477], ["Al", 0.9184, 0.9855, 0.5373], ["Al", 0.0086, 0.4395, 0.7692], ["N", 0.6581, 0.4868, 0.6128], ["N", 0.6189, 0.1984, 0.2442], ["Al", 0.5303, 0.8634, 0.3878], ["Al", 0.8875, 0.3345, 0.395], ["O", 0.8853, 0.0097, 0.7332], ["Al", 0.2511, 0.5084, 0.2313], ["N", 0.0988, 0.8209, 0.3501], ["O", 0.8849, 0.7245, 0.435], ["Al", 0.5558, 0.055, 0.2886], ["N", 0.2119, 0.6856, 0.5663], ["Al", 0.3225, 0.6124, 0.5332], ["N", 0.5168, 0.4143, 0.4109], ["Al", 0.5185, 0.9299, 0.6869], ["Al", 0.2692, 0.173, 0.4466], ["N", 0.4212, 0.5309, 0.2182], ["O", 0.6158, 0.2771, 0.4862], ["Al", 0.0295, 0.1826, 0.8643], ["Al", 0.1827, 0.6247, 0.4189], ["N", 0.3722, 0.4938, 0.5674], ["N", 0.123, 0.3247, 0.2502], ["O", 0.3321, 0.2226, 0.2298], ["N", 0.6564, 0.1312, 0.7791], ["O", 0.0465, 0.7702, 0.7217], ["N", 0.3685, 0.0956, 0.4078], ["O", 0.0079, 0.009, 0.8749], ["Al", 0.1712, 0.1063, 0.6471], ["N", 0.8755, 0.9166, 0.3565], ["Al", 0.1497, 0.8946, 0.5044], ["Al", 0.7702, 0.572, 0.7861], ["N", 0.1611, 0.0788, 0.7165], ["N", 0.4717, 0.8175, 0.7494], ["Al", 0.8482, 0.6661, 0.5019], ["Al", 0.8018, 0.3238, 0.5116], ["Al", 0.9024, 0.6003, 0.7036], ["N", 0.3718, 0.9829, 0.3035], ["O", 0.7693, 0.5896, 0.3507], ["O", 0.701, 0.295, 0.3853], ["N", 0.9694, 0.272, 0.7395], ["Al", 0.0602, 0.1573, 0.7512], ["N", 0.8121, 0.9347, 0.4752], ["Al", 0.4469, 0.9733, 0.7888], ["O", 0.6356, 0.4504, 0.2386], ["Al", 0.3507, 0.1232, 0.3385], ["N", 0.5388, 0.6235, 0.318], ["Al", 0.0455, 0.9499, 0.3229], ["Al", 0.1464, 0.2739, 0.364], ["Al", 0.9904, 0.2566, 0.5871], ["Al", 0.6313, 0.4071, 0.3624], ["N", 0.7106, 0.0585, 0.6717], ["N", 0.4509, 0.5833, 0.8293], ["N", 0.1771, 0.5157, 0.4798], ["Al", 0.4972, 0.2693, 0.2509], ["Al", 0.2026, 0.9079, 0.412], ["N", 0.9633, 0.2547, 0.3471], ["Al", 0.4692, 0.5341, 0.3846], ["N", 0.3977, 0.5092, 0.7019], ["Al", 0.0779, 0.3143, 0.4766], ["Al", 0.529, 0.4605, 0.7326], ["O", 0.2865, 0.4577, 0.3606], ["N", 0.5949, 0.4202, 0.7972], ["O", 0.498, 0.288, 0.3191], ["Al", 0.5263, 0.7722, 0.8134], ["Al", 0.2498, 0.7947, 0.3188], ["Al", 0.7101, 0.7296, 0.3547], ["Al", 0.8235, 0.4697, 0.5933], ["Al", 0.7487, 0.0656, 0.4738], ["N", 0.8912, 0.8437, 0.656], ["Al", 0.2613, 0.4417, 0.8219], ["N", 0.3465, 0.9768, 0.5257], ["Al", 0.1762, 0.1811, 0.2595], ["Al", 0.7199, 0.6691, 0.6554], ["Al", 0.5099, 0.3035, 0.6379], ["N", 0.5847, 0.7262, 0.4087], ["Al", 0.8451, 0.994, 0.6503], ["N", 0.1584, 0.758, 0.459], ["Al", 0.3168, 0.8808, 0.589], ["N", 0.009, 0.5238, 0.3819], ["Al", 0.0379, 0.4206, 0.2998], ["N", 0.5102, 0.2815, 0.7094], ["N", 0.8881, 0.5242, 0.5209], ["Al", 0.1306, 0.5955, 0.6275], ["N", 0.3788, 0.2645, 0.506], ["N", 0.1595, 0.2224, 0.811], ["Al", 0.0027, 0.7999, 0.6128], ["N", 0.501, 0.774, 0.5178], ["O", 0.8645, 0.1661, 0.8626], ["O", 0.833, 0.0464, 0.26], ["N", 0.1859, 0.1444, 0.3307], ["Al", 0.8628, 0.8649, 0.8378], ["N", 0.5069, 0.9179, 0.8491], ["Al", 0.3307, 0.6307, 0.7311], ["Al", 0.8327, 0.0602, 0.3261], ["N", 0.0416, 0.9802, 0.2493], ["Al", 0.568, 0.519, 0.8491], ["N", 0.8353, 0.2967, 0.582], ["Al", 0.3188, 0.4417, 0.6381], ["O", 0.9962, 0.9029, 0.7921], ["Al", 0.2746, 0.2977, 0.5537], ["N", 0.9608, 0.604, 0.6354], ["Al", 0.8557, 0.9181, 0.2333], ["N", 0.1326, 0.4297, 0.6288], ["N", 0.3237, 0.0453, 0.8014], ["Al", 0.0464, 0.3062, 0.678], ["N", 0.977, 0.8333, 0.5425], ["N", 0.3221, 0.2661, 0.6206], ["N", 0.0762, 0.2102, 0.5346], ["N", 0.0209, 0.1538, 0.6421], ["Al", 0.929, 0.9102, 0.4291], ["Al", 0.7539, 0.3773, 0.2346], ["N", 0.8817, 0.258, 0.4615], ["H", 0.0308, 0.2718, 0.2305], ["H", 0.393, 0.4294, 0.2094], ["H", 0.0909, 0.9378, 0.2292], ["H", 0.9853, 0.5594, 0.2481], ["H", 0.5159, 0.3245, 0.9059], ["H", 0.4518, 0.9025, 0.8817], ["H", 0.1386, 0.4225, 0.9086], ["H", 0.4302, 0.401, 0.9255]]}, "definitions": "The barrier for holes is the channel's valence edge less the insulator's, and that for electrons is the insulator's conduction edge less the channel's. By our own rule, the glass's valence edge passes over one filled level for every 20 anions, which in oxides usually puts it 0.2 to 0.7 eV under the highest, and with nitrogen can put it further. Its conduction edge passes over up to as many empty levels that are spread over fewer than ten atoms.", "run_times": ["r²SCAN and HSE06 on the channel in our DFT code, 2 runs (3 to 12 atoms): 8 to 30 s each on 16 vCPUs (AMD EPYC, Intel Xeon).", "melt, quench and vibrations of the glass with PET-MAD, 6 runs (135 atoms): 2,981 to 3,969 s each on 4 vCPUs (AMD EPYC).", "r²SCAN relaxation of the glass in our DFT code, 6 runs (135 atoms): 101 to 313 s each on 16 vCPUs (AMD EPYC, Intel Xeon).", "levels of the glass in our DFT code, once with HSE06 and twice with dielectric-dependent PBE0, 6 runs (135 atoms): 125 to 267 s each on 16 vCPUs (AMD EPYC).", "melt and quench of the film with PET-MAD, 16 runs (163 atoms): 945 to 3,179 s each on 4 vCPUs (AMD EPYC, Intel Xeon).", "relaxation of the sheet on the film with PET-MAD and D3, 16 runs (199 atoms): 350 to 1,351 s each on 4 vCPUs (AMD EPYC, Intel Xeon).", "r²SCAN+rVV10 relaxation of the stack in our DFT code, 16 runs (199 atoms): 61 to 206 s each on 16 vCPUs (AMD EPYC, Intel Xeon)."]}